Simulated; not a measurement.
{"title": "The resistivity that dilute F adds to Ru", "method": "Plane-wave PAW DFT in our DFT code, at 570 eV with a Fermi–Dirac smearing of 0.1 eV. In a small cell of 72 sites, r²SCAN relaxed each defect from one or more shaken starts with no symmetry, and the lowest end was searched for lower electronic and magnetic states in each functional but LAK, which is run without spin, and only where r²SCAN finds no moment. A moment that gains under 0.01 eV is dropped. That form, and up to two within 0.2 eV of it, were then relaxed with their symmetry held in a large cell of 216 sites at the crystal's own lattice, which chose between them. The resistivity is that of a lone defect in the infinite metal, to all orders in the large cell's self-consistent potential (on 3×3×3 k-points), and is averaged over its equivalent sites and orientations. One at.% is one defect for each 100 of the crystal's atoms. At the Ru site, a separate search in that small cell began with the guest in holes beside the empty site. A few of its lowest new ends were further starts, and were ranked in the large cell too. One is taken if it's lower by about 0.02 eV or more. PBEsol, RPBE and LAK take the same structure, scaled to their own volume of the crystal. It's the cold, dilute limit, with no phonons, clusters or Kondo effect, and with no spin–orbit coupling unless that is named.", "our tests": "In our r²SCAN tests on about ten symmetric defects in six good metals, a denser mesh or a smearing of 0.04 eV changed the resistivity by at most 2%, and a cell of half the size by at most 4% (or 5% for one very weak scatterer). On 28 impurities' places, about twice as many fresh starts of the same kinds found nothing lower by more than about 0.01 eV, but other kinds of start often did. The functionals' spread is no bound on the error. Every guest between the sites also had a separate search, which began with it in a host atom's place. That found a lower form for about one in twelve, all in compounds, and their records give that form or tell of it. About half of all the guests between the sites also had a wider search in VASP, which led to a form lower than ours for about 4% of them, so some of the rest probably have one too. Where H, B, C, N, O, F, P, S, Cl or Ar stands for a host atom, it was also searched from farther off that site. That found a lower form or pair at about one site in five, as their records say. Other guests had that search only in a few roomy hosts. About 600 of the searched sites also had a wider search in VASP, which led to a still lower form or pair at about 4% of them, so some of the rest probably have one too.", "lab check": "This method passed its lab check on elemental metals. The main method differed from the measured residual resistivities of 67 solutes and vacancies, in 12 elemental metals, by 30% on average, where our limit for passing is 35%. The 6 vacancies were off by a factor of 1.6 on average (5 too high), and the 12 solutes in cobalt by a factor of 1.6 on average (11 too low). The worst was a magnetic solute, too low by a factor of 4.9 in r²SCAN, but within a quarter in three other functionals. The main method differed from 6 less certain values, among them Ru's only two, by a factor of 2.3 on average. We found no measurement for Rh, Ir or a compound.", "host": {"formula": "Ru", "structure": "hcp", "space group": "P6_3/mmc (194)", "a, b and c in r²SCAN, Å": [2.705, 2.705, 4.264]}, "defects": [{"defect": "F between the sites", "the added resistivity in the dilute limit, in µΩ·cm per at.%, as a mean over directions": {"r²SCAN": 7.92, "PBEsol": 8.12, "RPBE": 8.24, "LAK": 7.98}, "the methods' range, as % of their mean": 4, "that resistivity along each axis, in r²SCAN": {"a": 8.79, "c": 6.18}, "that resistivity from the small cell, in r²SCAN": {"relaxed": 7.88}, "the relaxed defect, in r²SCAN": {"nearest atoms' distances from it, Å (and those of their sites in the perfect crystal)": ["1 Ru at 1.94 (1.50)", "3 Ru at 1.98 (1.69)"], "largest move of a host atom, Å": 0.44, "swelling of the crystal at a fixed number of sites, Å³, from the stress": 14.1, "Bader charge, e": -0.7}, "search": {"starts": 4, "of which ended in this form": 2, "next lowest ends, in r²SCAN": [{"eV higher, in the small cell": 0.24, "nearest atoms": {"Ru": 6}, "shortest distance, Å": 2.0}]}}, {"defect": "F bound to a vacancy on the Ru site", "the added resistivity in the dilute limit, in µΩ·cm per at.%, as a mean over directions": {"r²SCAN": 8.61, "PBEsol": 8.58, "RPBE": 8.66, "LAK": 8.83}, "the methods' range, as % of their mean": 3, "that resistivity along each axis, in r²SCAN": {"a": 9.48, "c": 6.85}, "that resistivity from the small cell, in r²SCAN": {"relaxed": 8.52, "with the host's atoms left on their sites": 7.87}, "the relaxed defect, in r²SCAN": {"nearest atoms' distances from it, Å (and those of their sites in the perfect crystal)": ["3 Ru at 2.15 (2.10)"], "largest move of a host atom, Å": 0.07, "distance from the site's middle, Å": 0.73, "swelling of the crystal at a fixed number of sites, Å³, from the stress": 0.5, "Bader charge, e": -0.68}, "search": {"starts": 5, "of which ended in this form": 1, "next lowest ends, in r²SCAN": [{"eV higher, in the large cell": 0.09, "nearest atoms": {"Ru": 6}, "shortest distance, Å": 2.26}, {"eV higher, in the large cell": 0.12, "nearest atoms": {"Ru": 4}, "shortest distance, Å": 2.2}]}}], "where it sits": {"about": "Each place's energy over the lowest one's, in eV, with any host atom that it replaces returned to the crystal. Vibrations are left out, and this doesn't say how much dissolves.", "between the sites": {"r²SCAN": 1.36, "PBEsol": 1.46, "RPBE": 1.47}, "bound to a vacancy on the Ru site": {"r²SCAN": 0.0, "PBEsol": 0.0, "RPBE": 0.0}}, "series": ["The resistivity of F between the sites in conductors for wiring", "The resistivity of foreign atoms between the sites of Ru", "The resistivity of F in place of an atom in conductors for wiring", "The resistivity of foreign atoms on the Ru site of Ru"], "structures, in r²SCAN": {"crystal": {"primitive vectors, Å": [[2.7045, 0.0, 0.0], [-1.3523, 2.3422, 0.0], [0.0, 0.0, 4.2635]], "atoms, Å": ["Ru 0 1.5615 1.0659", "Ru 1.3523 0.7807 3.1976"], "supercell, in primitive vectors": [[3, -3, 0], [-3, -6, 0], [0, 0, -4]]}, "F between the sites": {"place in the crystal, Å": [0.0, 1.561, 2.562], "nearest atoms, from there": ["F 0 0 0", "Ru 0 0 -1.936", "Ru 0 1.827 0.772", "Ru 1.583 -0.914 0.772", "Ru -1.583 -0.914 0.772", "Ru 0 0 2.782", "Ru 2.704 -0.012 -1.521", "Ru 1.342 2.348 -1.521", "Ru -1.342 2.348 -1.521", "Ru 1.363 -2.336 -1.521", "Ru -1.363 -2.336 -1.521", "Ru -2.704 -0.012 -1.521", "Ru 2.685 1.55 0.64", "Ru 0 -3.101 0.64", "Ru -2.685 1.55 0.64", "Ru 2.744 0.011 2.818", "Ru 1.382 2.371 2.818", "Ru -1.382 2.371 2.818", "Ru 1.362 -2.382 2.818", "Ru -1.362 -2.382 2.818", "Ru -2.744 0.011 2.818", "Ru 0 1.644 -3.729", "Ru 1.424 -0.822 -3.729", "Ru -1.424 -0.822 -3.729"]}, "F bound to a vacancy on the Ru site": {"place of the site that lost its atom, Å": [0.0, 1.561, 1.066], "nearest atoms, from there": ["F 0 0 -0.732", "Ru 0 1.538 2.126", "Ru 1.332 -0.769 2.126", "Ru -1.332 -0.769 2.126", "Ru 0 1.626 -2.145", "Ru 1.408 -0.813 -2.145", "Ru -1.408 -0.813 -2.145", "Ru 2.749 -0.002 0.015", "Ru 1.372 2.381 0.015", "Ru -1.372 2.381 0.015", "Ru 1.376 -2.379 0.015", "Ru -1.376 -2.379 0.015", "Ru -2.749 -0.002 0.015", "Ru 2.698 1.558 2.123", "Ru 0 -3.115 2.123", "Ru -2.698 1.558 2.123", "Ru 2.702 1.56 -2.12", "Ru 0 -3.119 -2.12", "Ru -2.702 1.56 -2.12", "Ru 0 0 4.245", "Ru 0 0 -4.257", "Ru 1.351 3.907 -2.135", "Ru -1.351 3.907 -2.135", "Ru 2.708 -3.123 -2.135", "Ru -2.708 -3.123 -2.135", "Ru -4.059 -0.784 -2.135", "Ru 4.059 -0.784 -2.135"]}}, "run_times": ["r²SCAN relaxation of the perfect crystal in our DFT code (2 atoms): 9 s on 8 vCPUs (AMD EPYC).", "r²SCAN relaxations from several starts, without symmetry, in our DFT code, 3 runs (72 to 73 atoms): 2,070 to 3,320 s each on 16 vCPUs (AMD EPYC, Intel Xeon).", "r²SCAN search for lower electronic states in our DFT code, 2 runs (72 to 73 atoms): 864 to 1,381 s each on 16 vCPUs (AMD EPYC).", "PBEsol stresses of the perfect crystal, for its volume, in our DFT code (2 atoms): 14 s on 8 vCPUs (AMD EPYC).", "PBEsol search for lower electronic states in our DFT code, 2 runs (72 to 73 atoms): 570 to 1,239 s each on 16 vCPUs (AMD EPYC, Intel Xeon).", "RPBE stresses of the perfect crystal, for its volume, in our DFT code (2 atoms): 15 s on 8 vCPUs (AMD EPYC).", "RPBE search for lower electronic states in our DFT code, 2 runs (72 to 73 atoms): 741 to 1,600 s each on 16 vCPUs (AMD EPYC, Intel Xeon).", "r²SCAN relaxation in our DFT code, 2 runs (216 to 217 atoms): 512 to 1,379 s each on 16 vCPUs (AMD EPYC, Intel Xeon).", "r²SCAN residual resistivity in our DFT code, 5 runs (72 to 217 atoms): 144 to 2,010 s each on 16 vCPUs (AMD EPYC, Intel Xeon).", "PBEsol residual resistivity in our DFT code (217 atoms): 447 s on 16 vCPUs (AMD EPYC).", "RPBE residual resistivity in our DFT code, 2 runs (216 to 217 atoms): 471 to 549 s each on 16 vCPUs (AMD EPYC).", "LAK stresses of the perfect crystal, for its volume, in our DFT code (2 atoms): 19 s on 8 vCPUs (AMD EPYC).", "LAK residual resistivity in our DFT code, 2 runs (216 to 217 atoms): 505 to 707 s each on 16 vCPUs (AMD EPYC).", "r²SCAN single point on the perfect supercell in our DFT code, 2 runs (72 to 216 atoms): 18 to 37 s each on 16 vCPUs (AMD EPYC).", "PBEsol single point on the perfect supercell in our DFT code (216 atoms): 38 s on 16 vCPUs (AMD EPYC).", "RPBE single point on the perfect supercell in our DFT code (216 atoms): 33 s on 16 vCPUs (AMD EPYC).", "r²SCAN stresses of the perfect crystal, for its volume, in our DFT code (2 atoms): 17 s on 8 vCPUs (AMD EPYC).", "r²SCAN relaxation in our DFT code, in which at least one calculation stopped for want of memory, 2 runs: 284 to 306 s each on 16 vCPUs (AMD EPYC).", "r²SCAN relaxation in our DFT code, 2 runs (216 atoms): 25 to 41 s each on one H200.", "PBEsol residual resistivity in our DFT code, in which at least one calculation stopped for want of memory: 307 s on 16 vCPUs (AMD EPYC).", "PBEsol residual resistivity in our DFT code (216 atoms): 32 s on one H100."]}